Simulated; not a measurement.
{"material": "Hf0.5Zr0.5O2 with In on 6.25% of the cation sites and Ta on 6.25% of the cation sites, stress-free", "wanted": "its permittivity, stiffness and piezoelectric constants", "series": ["Hf0.5Zr0.5O2 with 2 X on cation sites and 2 Ta on cation sites, in a cell of 32 formula units, stress-free: the element X changes", "Hf0.5Zr0.5O2 with n In on cation sites and n Ta on cation sites, in a cell of 32 formula units, stress-free: the number n changes", "Fluorite oxides with 2 In on cation sites and 2 Ta on cation sites, in a cell of 32 formula units, stress-free: the host changes"], "method": "Plane-wave PAW DFT in our DFT code, at 0 K, in a neutral periodic cell of 32 formula units, Hf14Zr14In2Ta2O64, with a smooth cutoff centred at 570 eV (510 in HSE06). Structures were searched with the learned potential PET-MAD, and relaxed on the forces of r²SCAN+rVV10. The cations are in one fixed quasi-random arrangement. The search for the tetragonal phase leans against forms in which Hf and Zr lose their eighth bond, so such a form can lie lower. The cell's edges are relaxed and its angles held, but for the monoclinic one. Values in r²SCAN, PBEsol, LDA and HSE06 are each relaxed again in that functional, on its own lattice. Gaps are between the last filled and the first empty level on four k-points that include Γ, after a search for lower electronic states. Optical permittivities and Born charges are by perturbation theory, on k-points that our DFT code refines. The ions' harmonic response, the stiffness and the Berry phases are by finite differences on the k-point (¼, ¼, ¼), and in HSE06 on those four points.", "definitions": "Permittivities are relative and at fixed strain, stiffnesses are at fixed field, and piezoelectric constants are the proper ones. All are those of one domain, with no part from moving walls, hopping defects or a change of phase. Axes 1, 2 and 3 are x, y and z, which lie along or near each cell's a, b and c. In the polar phase a is the long axis, and c points along the polarisation as counted from the fluorite structure. The tetragonal phase has a cell like the fluorite's, and its fourfold axis is that of its largest shift, which is usually a. d33f is along c, with the plane across it clamped. A mean is a third of the trace. The effective polar frequency is that at which one vibration with all the Born charges' strength would give the ions' part of the permittivity. The shifts are means along axis 3, for a field or a strain along it, and linearity is tested only there. Coordinations are Hoppe's effective ones.", "known_errors": ["Mean errors of r²SCAN+rVV10 against measurements at room temperature, with marks that were set beforehand: monoclinic and polar fluorites' static permittivity, 17% on 4 values (mark 25%); bulk yttria-stabilised zirconia's static permittivity, 21% on 4 values (mark 20%) and 44% on 1 change with doping, which misses; doped tetragonal and cubic films' static permittivity, 41% on 6 values (mark 25%), which misses; yttria-stabilised zirconia's optical permittivity, 9% on 1 value (mark 10%).", "For HfO2 and its alloys alone, the sizes were off by these amounts: static permittivity −31 to +145% (8 values).", "For ZrO2 and its alloys alone, the sizes were off by these amounts: static permittivity −11 to +27% (6 values); optical permittivity +9% (1 value).", "Laboratories differ by up to about half on these permittivities. Stiffnesses, piezoelectric constants, strained films and uncompensated vacancies weren't checked against measurements.", "Against denser k-meshes, in one or two doped cells, the semilocal permittivities, stiffnesses and e33 moved by 0.2% at most, and the shears' e by under 2%, but the one k-point splits tetragonal HfO2's two equal principal values by up to 6%.", "In 16 polar cells VASP, along our DFT code's patterns of shifts, differed on average by 2.9% in the ions' part of ε33, 3.7% in e33 and 0.6% in C33.", "In 3 doped hafnias, the standard deviation between two or three quasi-random arrangements was 0 to 2% in the monoclinic phase's mean static permittivity, 1 to 5% in the polar one's, 18 to 39% in the tetragonal one's and 7 to 43% in e33.", "In 5 doped zirconias, the standard deviation between two or three quasi-random arrangements was 0 to 1% in the monoclinic phase's mean static permittivity, 1 to 10% in the polar one's, 2 to 7% in the tetragonal one's and 3 to 32% in e33."], "phases": {"polar orthorhombic (Pca2₁)": {"mean_static_permittivity": {"r²SCAN+rVV10": 23.1, "r²SCAN": 23.9, "PBEsol": 24.5, "LDA": 23.0, "HSE06": 23.1}, "static_permittivity_11_22_33": {"r²SCAN+rVV10": [20.2, 25.0, 24.0], "r²SCAN": [20.7, 26.2, 24.9], "PBEsol": [21.5, 27.1, 24.9], "LDA": [20.4, 25.3, 23.2], "HSE06": [19.9, 25.2, 24.1]}, "mean_optical_permittivity": {"r²SCAN+rVV10": 4.93, "r²SCAN": 4.9, "PBEsol": 5.37, "LDA": 5.37, "HSE06": 4.57}, "e33_C_per_m2": {"r²SCAN+rVV10": -1.55, "r²SCAN": -1.45, "PBEsol": -1.47, "LDA": -1.62, "HSE06": -1.43}, "e31_C_per_m2": {"r²SCAN+rVV10": -1.89, "r²SCAN": -2.26, "PBEsol": -1.85, "LDA": -1.48, "HSE06": -2.34}, "e32_C_per_m2": {"r²SCAN+rVV10": -1.62, "r²SCAN": -1.66, "PBEsol": -1.55, "LDA": -1.48, "HSE06": -1.6}, "e15_C_per_m2": {"r²SCAN+rVV10": -0.27, "r²SCAN": -0.34, "PBEsol": -0.27, "LDA": -0.19, "HSE06": -0.37}, "e24_C_per_m2": {"r²SCAN+rVV10": 0.67, "r²SCAN": 0.66, "PBEsol": 0.71, "LDA": 0.73, "HSE06": 0.57}, "d33_pm_per_V": {"r²SCAN+rVV10": -2.4, "r²SCAN": -1.8, "PBEsol": -2.2, "LDA": -2.9, "HSE06": -1.8}, "d31_pm_per_V": {"r²SCAN+rVV10": -3.6, "r²SCAN": -5.4, "PBEsol": -3.7, "LDA": -2.0, "HSE06": -5.9}, "d32_pm_per_V": {"r²SCAN+rVV10": -2.0, "r²SCAN": -1.8, "PBEsol": -1.9, "LDA": -1.9, "HSE06": -1.5}, "d15_pm_per_V": {"r²SCAN+rVV10": -3.0, "r²SCAN": -4.1, "PBEsol": -3.2, "LDA": -2.1, "HSE06": -4.5}, "d24_pm_per_V": {"r²SCAN+rVV10": 7.3, "r²SCAN": 7.4, "PBEsol": 8.4, "LDA": 8.1, "HSE06": 6.2}, "d33f_pm_per_V": {"r²SCAN+rVV10": -4.05, "r²SCAN": -3.76, "PBEsol": -4.01, "LDA": -4.27, "HSE06": -3.63}, "C11_C22_C33_GPa": {"r²SCAN+rVV10": [373, 397, 383], "r²SCAN": [342, 394, 385], "PBEsol": [357, 379, 368], "LDA": [398, 399, 381], "HSE06": [334, 404, 395]}, "C23_C13_C12_GPa": {"r²SCAN+rVV10": [131, 108, 147], "r²SCAN": [129, 97, 133], "PBEsol": [128, 108, 143], "LDA": [137, 126, 164], "HSE06": [131, 93, 130]}, "C44_C55_C66_GPa": {"r²SCAN+rVV10": [91, 90, 130], "r²SCAN": [89, 83, 124], "PBEsol": [84, 84, 122], "LDA": [89, 93, 132], "HSE06": [92, 82, 123]}, "Hill_bulk_and_shear_moduli_GPa": {"r²SCAN+rVV10": [213, 112], "r²SCAN": [203, 108], "PBEsol": [206, 104], "LDA": [225, 111], "HSE06": [203, 109]}, "gap_eV": {"r²SCAN+rVV10": 4.21, "r²SCAN": 4.21, "PBEsol": 3.7, "LDA": 3.7, "HSE06": 5.39}, "lattice_constants_A": {"r²SCAN+rVV10": [5.25, 5.033, 5.062], "r²SCAN": [5.268, 5.044, 5.078], "PBEsol": [5.244, 5.029, 5.057], "LDA": [5.198, 4.992, 5.015], "HSE06": [5.259, 5.038, 5.072]}, "what_explains_them_in_r²SCAN+rVV10": {"volume_per_cation_site_A3": 33.44, "density_g_per_cm3": 8.367, "by_element": {"In": {"coordination": 6.5, "bond_A": 2.192, "bader_charge_e": 2.03, "mean_born_charge_e": 3.68, "shift_against_O_pm_per_MV_per_cm": 0.81, "shift_against_O_pm_per_percent_of_strain": -1.49}, "Hf": {"coordination": 6.7, "bond_A": 2.131, "bader_charge_e": 2.73, "mean_born_charge_e": 5.25, "shift_against_O_pm_per_MV_per_cm": 0.76, "shift_against_O_pm_per_percent_of_strain": -1.08}, "Zr": {"coordination": 6.7, "bond_A": 2.145, "bader_charge_e": 2.69, "mean_born_charge_e": 5.34, "shift_against_O_pm_per_MV_per_cm": 0.79, "shift_against_O_pm_per_percent_of_strain": -1.14}, "Ta": {"coordination": 6.6, "bond_A": 2.045, "bader_charge_e": 3.04, "mean_born_charge_e": 6.23, "shift_against_O_pm_per_MV_per_cm": 0.65, "shift_against_O_pm_per_percent_of_strain": -0.86}, "O": {"coordination": 3.4, "bond_A": 2.132, "bader_charge_e": -1.34, "mean_born_charge_e": -2.63}}, "largest_shear_stress_that_the_held_shape_leaves_GPa": 0.3, "anions'_mean_polar_shift_A": 0.286, "effective_polar_frequency_per_cm": 307, "ions'_part_of_the_permittivity_33": {"linear": 19.1, "between fields of ±1 MV/cm": 19.1}, "with_the_ions_clamped": {"e33_C_per_m2": 0.63, "C33_GPa": 437}, "ions'_part_of_e33_C_per_m2": {"linear": -2.18, "between strains of ±0.5%": -2.18}}}, "tetragonal (P4₂/nmc)": {"mean_static_permittivity": {"r²SCAN+rVV10": 63.6, "r²SCAN": 72.9, "PBEsol": 70.4, "LDA": 55.1, "HSE06": 67.5}, "static_permittivity's_principal_values": {"r²SCAN+rVV10": [17.9, 81.0, 91.8], "r²SCAN": [17.9, 96.6, 104.1], "PBEsol": [19.1, 89.7, 102.5], "LDA": [19.1, 68.6, 77.8], "HSE06": [18.1, 82.2, 102.1]}, "mean_optical_permittivity": {"r²SCAN+rVV10": 4.94, "r²SCAN": 4.91, "PBEsol": 5.39, "LDA": 5.41, "HSE06": 4.6}, "Hill_bulk_and_shear_moduli_GPa": {"r²SCAN+rVV10": [199, 55]}, "gap_eV": {"r²SCAN+rVV10": 4.31, "r²SCAN": 4.33, "PBEsol": 3.78, "LDA": 3.75, "HSE06": 5.51}, "lattice_constants_A": {"r²SCAN+rVV10": [5.207, 5.07, 5.064], "r²SCAN": [5.231, 5.081, 5.076], "PBEsol": [5.195, 5.065, 5.06], "LDA": [5.132, 5.024, 5.02], "HSE06": [5.216, 5.074, 5.068]}, "share_of_Hf_and_Zr_with_eight_bonds_of_those_that_vacancies_allow": {"r²SCAN+rVV10": 0.93, "r²SCAN": 0.93, "PBEsol": 0.93, "LDA": 0.96, "HSE06": 0.93}, "what_explains_them_in_r²SCAN+rVV10": {"volume_per_cation_site_A3": 33.42, "density_g_per_cm3": 8.371, "by_element": {"In": {"coordination": 5.8, "bond_A": 2.168, "bader_charge_e": 2.03, "mean_born_charge_e": 3.61, "shift_against_O_pm_per_MV_per_cm": 3.74}, "Hf": {"coordination": 6.4, "bond_A": 2.129, "bader_charge_e": 2.74, "mean_born_charge_e": 5.31, "shift_against_O_pm_per_MV_per_cm": 3.47}, "Zr": {"coordination": 6.5, "bond_A": 2.148, "bader_charge_e": 2.7, "mean_born_charge_e": 5.39, "shift_against_O_pm_per_MV_per_cm": 3.31}, "Ta": {"coordination": 5.8, "bond_A": 2.011, "bader_charge_e": 3.03, "mean_born_charge_e": 6.27, "shift_against_O_pm_per_MV_per_cm": 3.06}, "O": {"coordination": 3.2, "bond_A": 2.13, "bader_charge_e": -1.35, "mean_born_charge_e": -2.65}}, "largest_shear_stress_that_the_held_shape_leaves_GPa": 0.2, "anions'_mean_tetragonal_shift_along_a_b_c_A": [0.29, 0.03, 0.01], "effective_polar_frequency_per_cm": 171, "ions'_part_of_the_permittivity_33": {"linear": 81.3, "between fields of ±1 MV/cm": 81.7}}}, "monoclinic (P2₁/c)": {"mean_static_permittivity": {"r²SCAN+rVV10": 18.9, "r²SCAN": 19.3, "PBEsol": 19.9, "LDA": 18.9, "HSE06": 18.6}, "static_permittivity's_principal_values": {"r²SCAN+rVV10": [15.4, 19.9, 21.4], "r²SCAN": [15.8, 20.3, 21.8], "PBEsol": [16.2, 20.8, 22.6], "LDA": [15.4, 19.8, 21.5], "HSE06": [15.5, 19.3, 21.0]}, "mean_optical_permittivity": {"r²SCAN+rVV10": 4.77, "r²SCAN": 4.73, "PBEsol": 5.17, "LDA": 5.19, "HSE06": 4.42}, "Hill_bulk_and_shear_moduli_GPa": {"r²SCAN+rVV10": [176, 95]}, "gap_eV": {"r²SCAN+rVV10": 4.04, "r²SCAN": 4.02, "PBEsol": 3.49, "LDA": 3.5, "HSE06": 5.16}, "lattice_constants_A": {"r²SCAN+rVV10": [5.271, 5.105, 5.201], "r²SCAN": [5.311, 5.13, 5.195], "PBEsol": [5.281, 5.109, 5.189], "LDA": [5.223, 5.063, 5.158], "HSE06": [5.313, 5.134, 5.177]}, "what_explains_them_in_r²SCAN+rVV10": {"angles_deg": [90.0, 90.0, 99.1], "volume_per_cation_site_A3": 34.55, "density_g_per_cm3": 8.097, "by_element": {"In": {"coordination": 6.5, "bond_A": 2.188, "bader_charge_e": 2.04, "mean_born_charge_e": 3.68, "shift_against_O_pm_per_MV_per_cm": 0.55}, "Hf": {"coordination": 6.7, "bond_A": 2.127, "bader_charge_e": 2.72, "mean_born_charge_e": 5.19, "shift_against_O_pm_per_MV_per_cm": 0.54}, "Zr": {"coordination": 6.7, "bond_A": 2.139, "bader_charge_e": 2.68, "mean_born_charge_e": 5.26, "shift_against_O_pm_per_MV_per_cm": 0.54}, "Ta": {"coordination": 6.6, "bond_A": 2.045, "bader_charge_e": 3.04, "mean_born_charge_e": 6.28, "shift_against_O_pm_per_MV_per_cm": 0.6}, "O": {"coordination": 3.4, "bond_A": 2.129, "bader_charge_e": -1.34, "mean_born_charge_e": -2.6}}, "largest_shear_stress_that_the_held_shape_leaves_GPa": 0.2, "effective_polar_frequency_per_cm": 343, "ions'_part_of_the_permittivity_33": {"linear": 15.0, "between fields of ±1 MV/cm": 15.0}}}}, "changes": {"from": "Hf0.5Zr0.5O2, stress-free", "the polar phase's mean static permittivity": {"r²SCAN+rVV10": 0.2, "r²SCAN": 0.3, "PBEsol": 0.3, "LDA": 0.3, "HSE06": 0.4, "methods_agree_on_the_sign": "too close to tell"}, "the polar phase's e33, in C/m²": {"r²SCAN+rVV10": -0.03, "r²SCAN": -0.08, "PBEsol": -0.03, "LDA": -0.01, "HSE06": -0.08, "methods_agree_on_the_sign": "too close to tell"}, "the polar phase's d33 with its plane clamped, in pm/V": {"r²SCAN+rVV10": -0.17, "r²SCAN": -0.28, "PBEsol": -0.19, "LDA": -0.11, "HSE06": -0.31, "methods_agree_on_the_sign": "yes"}, "the tetragonal phase's mean static permittivity": {"r²SCAN+rVV10": 3.4, "r²SCAN": -4.4, "PBEsol": 7.0, "LDA": 8.9, "HSE06": 4.6, "methods_agree_on_the_sign": "no"}, "the monoclinic phase's mean static permittivity": {"r²SCAN+rVV10": 0.4, "r²SCAN": 0.5, "PBEsol": 0.5, "LDA": 0.4, "HSE06": 0.5, "methods_agree_on_the_sign": "yes"}}, "r²SCAN+rVV10_structure_of_the_polar_phase": {"cell_A": [[10.499, 0.0, 0.0], [0.0, 10.066, 0.0], [0.0, 0.0, 10.125]], "fractional_positions": {"In": "0.9843 0.9934 0.9965; 0.4817 0.4972 0.4963", "Hf": "0.9826 0.9904 0.5013; 0.0154 0.7611 0.2508; 0.9852 0.4914 0.4997; 0.0173 0.2576 0.7471; 0.7329 0.7580 0.5016; 0.7348 0.2586 0.4997; 0.5142 0.7558 0.7470; 0.5162 0.7601 0.2491; 0.4834 0.4916 0.0013; 0.5155 0.2610 0.7502; 0.2641 0.9900 0.2471; 0.2337 0.7580 0.9997; 0.2330 0.7597 0.4990; 0.2328 0.2557 0.9992", "Zr": "0.0152 0.7588 0.7501; 0.9863 0.4909 0.0003; 0.0177 0.2562 0.2490; 0.7651 0.9912 0.7514; 0.7672 0.9903 0.2508; 0.7361 0.7591 0.0029; 0.7660 0.4929 0.2507; 0.7333 0.2570 0.0034; 0.4847 0.9910 0.9985; 0.4855 0.9915 0.5029; 0.2647 0.9899 0.7517; 0.2671 0.4906 0.7498; 0.2658 0.4929 0.2500; 0.2358 0.2582 0.5003", "Ta": "0.7671 0.4893 0.7507; 0.5151 0.2604 0.2530", "O": "0.8648 0.8499 0.8714; 0.8814 0.8546 0.6235; 0.8676 0.8544 0.3765; 0.8793 0.8505 0.1281; 0.9307 0.5826 0.8120; 0.8133 0.5861 0.5767; 0.9334 0.5908 0.3215; 0.8149 0.5862 0.0674; 0.8597 0.3582 0.8702; 0.8847 0.3569 0.6257; 0.8649 0.3570 0.3763; 0.8843 0.3559 0.1239; 0.9303 0.0925 0.8093; 0.8136 0.0891 0.5655; 0.9319 0.0908 0.3228; 0.8120 0.0910 0.0730; 0.6157 0.8855 0.8738; 0.6326 0.8957 0.6249; 0.6172 0.8956 0.3752; 0.6320 0.8953 0.1246; 0.6874 0.6483 0.8131; 0.5681 0.6662 0.5699; 0.6835 0.6606 0.3213; 0.5676 0.6589 0.0694; 0.6191 0.3997 0.8745; 0.6460 0.3911 0.6331; 0.6122 0.3882 0.3748; 0.6297 0.3916 0.1292; 0.6775 0.1566 0.8273; 0.5663 0.1628 0.5702; 0.6787 0.1654 0.3149; 0.5607 0.1630 0.0789; 0.3665 0.8529 0.8745; 0.3831 0.8547 0.6253; 0.3666 0.8598 0.3737; 0.3850 0.8537 0.1236; 0.4352 0.5895 0.8214; 0.3115 0.5939 0.5728; 0.4317 0.5924 0.3079; 0.3149 0.5852 0.0643; 0.3691 0.3540 0.8771; 0.3828 0.3524 0.6261; 0.3702 0.3480 0.3680; 0.3885 0.3494 0.1271; 0.4343 0.0895 0.8169; 0.3159 0.0870 0.5655; 0.4378 0.0979 0.3124; 0.3145 0.0856 0.0654; 0.1194 0.8919 0.8752; 0.1319 0.8938 0.6246; 0.1152 0.8969 0.3755; 0.1385 0.8874 0.1294; 0.1803 0.6571 0.8217; 0.0638 0.6616 0.5664; 0.1830 0.6615 0.3202; 0.0644 0.6593 0.0700; 0.1149 0.3909 0.8745; 0.1324 0.3954 0.6239; 0.1172 0.3949 0.3750; 0.1364 0.3944 0.1236; 0.1843 0.1612 0.8178; 0.0661 0.1603 0.5684; 0.1855 0.1585 0.3183; 0.0691 0.1638 0.0711"}}, "run_times": ["one phase's search with PET-MAD, and its r²SCAN+rVV10 relaxations in our DFT code, 6 runs (96 atoms): 172 to 486 s each on 8 vCPUs (AMD EPYC).", "r²SCAN+rVV10 relaxations and responses to fields and strains, for 3 phases, in our DFT code (96 atoms): 232 s on one H200.", "the phases relaxed again in r²SCAN, in our DFT code, with steps from PET-MAD (96 atoms): 198 s on 8 vCPUs (AMD EPYC).", "r²SCAN relaxations and responses to fields and strains, for 3 phases, in our DFT code (96 atoms): 123 s on one H200.", "the phases relaxed again in PBEsol, in our DFT code, with steps from PET-MAD (96 atoms): 196 s on 8 vCPUs (AMD EPYC).", "PBEsol relaxations and responses to fields and strains, for 3 phases, in our DFT code (96 atoms): 132 s on one H200.", "the phases relaxed again in LDA, in our DFT code, with steps from PET-MAD (96 atoms): 162 s on 8 vCPUs (AMD EPYC).", "LDA relaxations and responses to fields and strains, for 3 phases, in our DFT code (96 atoms): 112 s on one H200.", "HSE06 relaxations and responses to fields and strains, for 3 phases, in our DFT code (96 atoms): 469 s on one H200."]}